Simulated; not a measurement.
{"formula": "Na3Y2USe6", "space_group": "C2/m", "property": "electric field gradients and quadrupole couplings", "method": {"name": "r²SCAN+rVV10", "program": "dft", "known_error": "In our tests on 74 crystals, none a known magnet or with a U, 83 quadrupole couplings lay typically 10% from the measured ones, but small ones can be far off, and in four salts with nearly degenerate d orbitals Fe's Mössbauer splittings were mostly 1.6 to 3 times too large."}, "notes": ["The gradients are for atoms at rest. Vzz is the tensor's principal value of largest size. A coupling is the size of eQVzz/h, for the isotope's tabulated quadrupole moment Q (Stone, IAEA, INDC(NDS)-0833, 2021). A site's number counts its element's sites in the structure's order.", "Spin–orbit coupling is left out, which can move the gradients at and beside U. In our tests it moved some heavy elements' by next to nothing, and Bi's in Bi₂Se₃ by over half.", "The gradients are those of the magnetic state, whose order, uneven filling of the orbitals or slight distortion can give a site a gradient or an asymmetry that the structure's symmetry forbids. Where it makes a site's atoms differ, the largest is given. An NQR line leaves out the hyperfine field of that order, which would split it.", "The remaining notes are on the crystal's structure and ground state.", "A partly filled 5f shell has several states in r²SCAN, and a calculation can end in one that is up to 0.1 eV per atom above the lowest, with another gap and another ranking of the magnetic orders.", "The ground state's moments on uranium are the spins alone, without the orbital moments that spin–orbit coupling brings. The real moments on uranium, and their order, may be quite different, or they may vanish.", "r²SCAN puts the filled 5f levels of uranium too high and the empty ones too low, so the real gap may be much wider than r²SCAN's.", "The ground state's two gaps alone don't show whether spin–orbit coupling has inverted the bands.", "With spin–orbit coupling a gap in r²SCAN+rVV10 is usually too narrow, unless the bands are inverted, so it needn't be nearer the real one than the gap without.", "r²SCAN+rVV10 can choose the wrong magnetic order, or give one to a crystal that really has none."], "caution": "Some of these results are doubtful; see the notes after them.", "structure": {"cell": {"a": 7.201, "b": 12.476, "c": 7.284, "beta": 109.26}, "sites": [["Na", "2a", 0, 0, 0], ["Na", "4g", 0, 0.3343, 0], ["Y", "4h", 0, 0.1668, 0.5], ["U", "2d", 0, 0.5, 0.5], ["Se", "4i", 0.238, 0, 0.7359], ["Se", "8j", 0.2489, 0.3297, 0.7354]], "relaxed_in": "r²SCAN+rVV10", "starting_structure": "a calculated one from the Alexandria database"}, "values": {"sites": {"Na1": {"Vzz_1e21_V_per_m2": -0.22, "asymmetry": 0.04, "Vzz_axis": "towards a neighbouring Se", "isotope": "23Na", "quadrupole_coupling_size_MHz": 0.561, "highest_NQR_line_MHz": 0.281}, "Na2": {"Vzz_1e21_V_per_m2": 0.113, "asymmetry": 0.93, "Vzz_axis": "towards a neighbouring Se", "isotope": "23Na", "quadrupole_coupling_size_MHz": 0.285, "highest_NQR_line_MHz": 0.161}, "Y": {"Vzz_1e21_V_per_m2": 0.57, "asymmetry": 0.16}, "U": {"Vzz_1e21_V_per_m2": null}, "Se1": {"Vzz_1e21_V_per_m2": -2.35, "asymmetry": 0.1}, "Se2": {"Vzz_1e21_V_per_m2": -2.31, "asymmetry": 0.21}}}, "ground_state": {"method": "r²SCAN+rVV10", "program": "dft", "energy_above_hull_meV_per_atom": 6, "magnetic_order": "ferromagnetic", "kind_of_order_is_decided_in_this_method": false}, "notes_on_the_results": {"notes": ["In 10²¹ V/m², Vzz comes out as +2.56 (asymmetry 0.24) at U. That isn't given as a value, since the f shell may be partly filled, and this calculation can't be relied on for which of its orbitals are filled.", "Where the asymmetry is near 1, Vzz's sign and axis say little.", "The remaining notes are on the crystal's structure and ground state.", "The magnetic order is undecided, since the lowest states are too close to rank with confidence.", "The gap depends on the order: in r²SCAN+rVV10 and on the same k-points, another state, with opposed spins and no net moment, has a gap that is 0.07 eV wider."]}, "run_times": {"this_property": ["r²SCAN+rVV10 single point with electric field gradients (12 atoms, 120 k-points, spin-polarised): 56 s on 16 vCPUs (Intel Xeon)."]}}